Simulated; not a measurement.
{"property": "formation energy and charge levels of a defect in a 2D semiconductor or insulator", "host": "monolayer InSe (GaSe type)", "formula": "InSe", "defect": "C on a site of Se beside a vacancy on a site of Se in the same plane of atoms", "symbol": "C_Se–v_Se", "series": ["Atoms on a site of Se, beside a vacancy on a site of Se in the same plane of atoms, in monolayer InSe, with what is put in changing", "Monolayers with C on the site of an anion beside a vacancy on the site of an anion in the same plane of atoms, with the host changing"], "method": "Plane-wave PAW DFT in our DFT code, on a free-standing monolayer that repeats only in its plane, with no symmetry and no vibrations. r²SCAN+rVV10 made 86 rough relaxations in a cell of 36 sites at one k-point, from different sites, remade bonds, random moves and net spins, and from the lowest neutral shapes among 120 relaxations in a learned potential. The search had no starts from the learned potential PET-MAD. In 3,051 other cases its starts gave a neutral form over 0.1 eV (4% of a typical gap) below the other first starts' in 1.0%, and such a form of another defect in 2.4%. That test covered only neutral states. r²SCAN+rVV10 relaxed the lowest few at each charge in the main cell of 144 sites at Γ, and HSE06, which has no dispersion here, relaxed the lowest few of those, and each charge's shape at the next. r²SCAN+rVV10 also tried HSE06's lowest. rev-vdW-DF2 relaxed only r²SCAN+rVV10's lowest, or failing that HSE06's. Each of these three functionals has its own lattice, which is held. Forces were brought under 0.025 eV/Å. The charges from −2 to +2 were tried. The screened hybrid is a single point on HSE06's structure. It is r²SCAN with a share of exact exchange that follows the sheet's calculated screening, from 14% at short range to 100% at long range. Spin–orbit coupling is only in the values that name it, which are single points with any moment along the normal. Each listed charge's lowest state in the main cell was tested by our DFT code's search for lower electronic states. A charged cell is corrected to a lone defect by our own form of the dielectric-slab correction (after Komsa and others, Phys. Rev. X 4, 031044), with r²SCAN+rVV10's static polarisabilities and the far atoms' potentials. The large cell has 256 sites.", "lab_check_and_known_error": "This kind missed its lab check for levels, sites and ionisation energies, and passed it for the type of doping. The levels were measured by tunnelling in Mo and W dichalcogenides on substrates, while these sheets are free, and are themselves uncertain by 0.1 to 0.35 eV. With spin–orbit shifts added, HSE06's one-electron levels missed 21 measured depths by 0.30 eV on average (14% of the gap, against a mark of 10%), mostly by being shallower, and ordered 87% of clearly different pairs rightly. Its charge transition levels missed 12 by 0.29 eV (15%), the screened hybrid's by 0.27 (14%), and both ordered only 55% rightly. HSE06 had the measured type of doping in 24 of 26 cases, and the site, shape or spin in 10 of 14, some of them measured on thicker crystals, and two hosts' ionisation energies missed by 3% on average. Before doubtful measurements were set aside those were 25 of 29, 10 of 15 and, for three hosts, 6%. No formation energy was checked against a measurement. In r²SCAN+rVV10, and mostly in Mo and W dichalcogenides, a cell about twice as large moved formation energies and levels by 0.02 eV on average (under 1% of the mean energy or gap), though a shallow carrier's can move by 0.2. In that functional VASP repeated 49 formation energies to 0.02 eV on average (0.7% of their mean size), and 99 levels to under 0.01 eV (0.3% of the gap). In 59 cases from across this kind, a search with three times the starts found an HSE06 state that was over 0.1 eV lower (4% of a typical gap) at 10 of 195 charges, by up to 0.85 eV, though at none in a Mo or W dichalcogenide.", "definitions": "A defect counts as named while its guests stay near their sites and no other atom leaves its own by most of a bond. Other defects of the same atoms, such as swaps, weren't searched in full. Charge transition levels are thermodynamic, between the lowest shapes and spins found at each charge, and include the weakly screened energy of charging a sheet in vacuum. Of the band gaps, only the screened hybrid's and G₀W₀'s have that energy too, so a level just beyond another method's edge (a negative depth) can be inside a free sheet's gap. The screened hybrid's depths can be a few tenths of an eV too large, as its gap is mostly wider than G₀W₀'s and lacks spin–orbit coupling. A substrate or a dielectric would narrow the gap, and make donors and acceptors shallower. A carrier spreads over the cell if its mean weight on the outer half of the atoms is over 60% of that on all. A charge that is only such a carrier isn't counted, and a method that doesn't hold a charge has no value for its levels. A defect that is positive at mid-gap acts as a donor, and one that is negative as an acceptor, while a neutral one may still be a deep trap. There two charges are given where a level lies within 0.1 eV, and a neutral defect's spread carrier counts as given up. The screening length is 2π times the in-plane polarisability. One-electron levels are Kohn–Sham eigenvalues above that method's valence band, aligned by the far atoms with no charge correction. They're among the ten bands on either side of the last filled one, less those that spread over the cell. Without spin or spin–orbit coupling each holds two electrons. HSE06's solid reservoirs have r²SCAN+rVV10's cells, which are scaled to its own minimum unless they hold layers, chains or molecules. In a limit that is rich in one of the host's elements, the monolayer sets the other's, and no further compound is considered. A method in which the monolayer is unstable against its elements has no such limits. Heights count from the bent sheet, and nearest atoms are in Å from the defect's middle, with z along the normal. Moments are Hirshfeld's. A small v is a vacancy.", "notes": ["In HSE06 the level to the charge -2 lies well inside the conduction band, and isn't listed."], "host_values": {"lattice_constants_Å": {"HSE06": [4.039], "r²SCAN+rVV10": [4.007], "rev-vdW-DF2": [4.049]}, "bonds_in_HSE06_Å": {"In–Se": [2.65], "In–In": [2.8]}, "band_gap_eV": {"HSE06": 2.27, "screened hybrid": 3.18, "r²SCAN+rVV10": 2.07, "rev-vdW-DF2": 1.46, "r²SCAN+rVV10 with spin–orbit coupling": 2.05, "G₀W₀ from r²SCAN, on HSE06's structure": 3.02}, "valence_band_from_the_vacuum_eV": {"HSE06": -6.43, "screened hybrid": -6.95, "r²SCAN+rVV10": -6.27, "rev-vdW-DF2": -6.16, "r²SCAN+rVV10 with spin–orbit coupling": -6.24}, "static_screening_length_in_r²SCAN+rVV10_Å": 40.1, "carriers_trapped_by_the_perfect_sheet": {"about": "In the same cells and methods, the sheet with no defect was searched for a pair of holes or of electrons that traps itself, from joined atoms and broken bonds, and in HSE06 for a single carrier, from a few distortions. A positive depth means that they are lower trapped than in the band, and a negative one that the state is metastable. No barrier to trapping was calculated, and none of this was checked against a measurement.", "states": [{"carriers": "a hole", "structure_in_HSE06": "No bond is made or broken. The largest moment is 0.09 μB, on Se.", "transition": "(+1/0)", "above_the_valence_band_eV": {"HSE06": -0.24, "screened hybrid": 0.2}}, {"carriers": "two holes", "structure_in_HSE06": "One In lies 1.09 Å outwards from a site of In, with 3 Se at 2.52 Å. One In lies 1.09 Å outwards from a site of In, with 3 Se at 2.52 Å. Those two sites are 2.80 Å apart, one above the other.", "transition": "(+2/0)", "above_the_valence_band_eV": {"HSE06": -0.41, "screened hybrid": -0.05, "r²SCAN+rVV10": -0.74}}]}, "formation_energy_eV_per_formula_unit": {"HSE06": -1.29, "r²SCAN+rVV10": -1.2, "rev-vdW-DF2": -0.89}}, "formation_energy_when_neutral_eV": {"from graphite and solid Se (P3_121)": {"HSE06": 7.33, "r²SCAN+rVV10": 7.15, "rev-vdW-DF2": 6.46, "r²SCAN+rVV10 in the large cell": 7.16}, "on the two limits": "They are lower bounds, since a guest's own compounds with the host's elements may form first, which can raise them by several eV.", "In-rich, with C from graphite": {"HSE06": 4.75, "r²SCAN+rVV10": 4.75, "rev-vdW-DF2": 4.68}, "Se-rich, with C from graphite": {"HSE06": 7.33, "r²SCAN+rVV10": 7.15, "rev-vdW-DF2": 6.46}}, "energy_to_part_it_into_its_two_neutral_defects_eV": {"HSE06": 0.3, "r²SCAN+rVV10": 0.21, "rev-vdW-DF2": 0.2}, "charge_with_the_Fermi_level_at_mid_gap": {"HSE06": "0", "screened hybrid": "0", "r²SCAN+rVV10": "0", "rev-vdW-DF2": "0"}, "charges_stable_within_the_gap": {"HSE06": [2, 1, 0, -1], "screened hybrid": [2, 1, 0, -1]}, "charge_transition_levels": [{"transition": "(+2/+1)", "from_the_vacuum_eV": {"HSE06": -6.22, "screened hybrid": -6.35, "r²SCAN+rVV10": -6.43, "rev-vdW-DF2": -6.42, "r²SCAN+rVV10 with spin–orbit coupling": -6.42, "r²SCAN+rVV10 in the large cell": -6.46}, "above_the_valence_band_eV": {"HSE06": 0.22, "screened hybrid": 0.6, "r²SCAN+rVV10": -0.16, "rev-vdW-DF2": -0.26, "r²SCAN+rVV10 with spin–orbit coupling": -0.18, "r²SCAN+rVV10 in the large cell": -0.19}, "below_the_conduction_band_eV": {"HSE06": 2.05, "screened hybrid": 2.58, "r²SCAN+rVV10": 2.23, "rev-vdW-DF2": 1.72, "r²SCAN+rVV10 with spin–orbit coupling": 2.23, "r²SCAN+rVV10 in the large cell": 2.26}}, {"transition": "(+1/0)", "from_the_vacuum_eV": {"HSE06": -5.9, "screened hybrid": -5.97, "r²SCAN+rVV10": -5.95, "rev-vdW-DF2": -5.98, "r²SCAN+rVV10 with spin–orbit coupling": -5.94, "r²SCAN+rVV10 in the large cell": -5.94}, "above_the_valence_band_eV": {"HSE06": 0.54, "screened hybrid": 0.98, "r²SCAN+rVV10": 0.32, "rev-vdW-DF2": 0.17, "r²SCAN+rVV10 with spin–orbit coupling": 0.3, "r²SCAN+rVV10 in the large cell": 0.33}, "below_the_conduction_band_eV": {"HSE06": 1.73, "screened hybrid": 2.2, "r²SCAN+rVV10": 1.75, "rev-vdW-DF2": 1.29, "r²SCAN+rVV10 with spin–orbit coupling": 1.74, "r²SCAN+rVV10 in the large cell": 1.74}}, {"transition": "(0/-1)", "from_the_vacuum_eV": {"HSE06": -4.67, "screened hybrid": -4.9, "r²SCAN+rVV10": -4.79, "rev-vdW-DF2": -4.69, "r²SCAN+rVV10 with spin–orbit coupling": -4.79, "r²SCAN+rVV10 in the large cell": -4.78}, "above_the_valence_band_eV": {"HSE06": 1.76, "screened hybrid": 2.05, "r²SCAN+rVV10": 1.48, "rev-vdW-DF2": 1.46, "r²SCAN+rVV10 with spin–orbit coupling": 1.45, "r²SCAN+rVV10 in the large cell": 1.49}, "below_the_conduction_band_eV": {"HSE06": 0.51, "screened hybrid": 1.13, "r²SCAN+rVV10": 0.59, "rev-vdW-DF2": 0.0, "r²SCAN+rVV10 with spin–orbit coupling": 0.6, "r²SCAN+rVV10 in the large cell": 0.58}}], "agreement_of_the_methods": "HSE06, r²SCAN+rVV10 and rev-vdW-DF2 agree on the sign of the formation energy from the elements, and span 0.87 eV, or 12% of the largest. HSE06, screened hybrid, r²SCAN+rVV10 and rev-vdW-DF2 agree on its charge at mid-gap. From the vacuum, the 4 functionals' (+2/+1) levels span 0.21 eV, or 9% of HSE06's gap. From the vacuum, the 4 functionals' (+1/0) levels span 0.08 eV, or 4% of HSE06's gap. From the vacuum, the 4 functionals' (0/-1) levels span 0.23 eV, or 10% of HSE06's gap.", "states": [{"charge": 2, "method": "HSE06", "net_spin_μB": 0, "structure": "One C lies 1.80 Å inwards and 0.77 Å sideways from a site of Se, with 4 In at 2.12, 2.19, 2.27 and 2.29 Å. A site of Se is empty, and around it In–In is 4.76, 4.91 and 5.24 Å, against 4.04 Å in the perfect sheet. The two sites are 4.04 Å apart, in one plane of atoms. Of the host's atoms, these have drawn apart: In–In from 2.80 to 3.42 Å. The sheet bends by 0.5 Å across the cell.", "Bader_charges_e": ["C -1.41"], "one_electron_levels_in_the_gap_eV": {"HSE06": ["1.73: empty, 74% on In, 26% on Se"], "r²SCAN+rVV10 with spin–orbit coupling": ["1.30 (×2): empty", "1.87 (×2): empty", "1.99 (×2): empty"]}, "charge_correction_eV": 2.69, "nearest_atoms": ["C 0.72 -1.68 0.77", "In 0.72 -3.32 2.10", "In -1.14 -0.53 0.69", "In 0.73 -2.70 -1.26", "In 2.46 -0.18 0.79", "In -3.77 3.99 0.99", "In 0.99 3.89 0.82", "Se 2.38 2.23 2.21", "Se -3.07 -0.78 2.46", "Se 4.44 -0.88 2.42", "Se 0.62 5.91 2.41", "In 2.76 0.34 -1.93", "Se -5.32 2.60 2.53", "In -1.36 0.36 -1.94", "Se 0.67 -0.84 -3.13", "Se -3.36 6.04 2.51"], "next_states_found": [{"higher_by_eV": {"HSE06": 0.91}, "net_spin_μB": 0, "structure": "One C lies 0.79 Å inwards and 0.13 Å sideways from a site of Se, with 3 In at 2.15 and 2.17 (×2) Å. Around a taken site of Se, In–In has closed from 4.04 to 3.45 Å. A site of Se is empty, and around it In–In is 4.85, 4.87 and 5.06 Å, against 4.04 Å in the perfect sheet. The two sites are 4.04 Å apart, in one plane of atoms."}]}, {"charge": 1, "method": "HSE06", "net_spin_μB": 1, "structure": "One C lies 1.82 Å inwards and 0.75 Å sideways from a site of Se, with 4 In at 2.11, 2.19, 2.26 and 2.29 Å. A site of Se is empty, and around it In–In is 3.41, 4.43 and 4.71 Å, against 4.04 Å in the perfect sheet. The two sites are 4.04 Å apart, in one plane of atoms. Of the host's atoms, these have drawn apart: In–In from 2.80 to 3.41 Å. The sheet bends by 0.4 Å across the cell.", "largest_moments_μB": ["In 0.23", "In 0.23", "In 0.09", "In 0.08"], "Bader_charges_e": ["C -1.41"], "one_electron_levels_in_the_gap_eV": {"HSE06": ["0.07: up, filled, 59% on Se, 37% on In", "0.45: up, filled, 62% on In, 38% on Se", "0.09: down, filled, 59% on Se, 37% on In", "1.23: down, empty, 67% on In, 33% on Se"], "r²SCAN+rVV10 with spin–orbit coupling": ["0.08 (×2): filled", "0.31: filled", "0.82: empty", "1.90 (×2): empty"]}, "charge_correction_eV": 0.69, "nearest_atoms": ["C 0.70 -1.67 0.73", "In 0.71 -3.30 2.06", "In -1.14 -0.48 0.63", "In 0.73 -2.69 -1.29", "In 2.42 -0.15 0.78", "In 0.31 3.69 0.96", "In -3.09 3.78 1.08", "Se 2.19 2.23 2.14", "Se -3.03 -0.80 2.43", "Se -5.10 2.62 2.42", "Se 4.42 -0.87 2.41", "Se 0.59 5.91 2.40", "In 2.76 0.34 -1.93", "Se -3.32 6.02 2.47", "Se 0.68 -0.84 -3.17", "In -1.36 0.39 -2.02"], "next_states_found": [{"higher_by_eV": {"HSE06": 0.27}, "net_spin_μB": 1, "structure": "One C lies 0.66 Å inwards and 0.09 Å sideways from a site of Se, with 3 In at 2.11, 2.17 and 2.19 Å. Around a taken site of Se, In–In has closed from 4.04 to 3.43 Å. A site of Se is empty, and around it In–In is 4.76, 4.86 and 5.00 Å, against 4.04 Å in the perfect sheet. The two sites are 4.04 Å apart, in one plane of atoms."}]}, {"charge": 0, "method": "HSE06", "net_spin_μB": 0, "structure": "One C lies 1.83 Å inwards and 0.72 Å sideways from a site of Se, with 4 In at 2.11, 2.20, 2.26 and 2.29 Å. A site of Se is empty, and around it In–In is 2.97, 4.22 and 4.48 Å, against 4.04 Å in the perfect sheet. The two sites are 4.04 Å apart, in one plane of atoms. Of the host's atoms, these have drawn together: In–In from 4.04 to 2.97 Å. Of the host's atoms, these have drawn apart: In–In from 2.80 to 3.39 Å. The sheet bends by 0.4 Å across the cell.", "Bader_charges_e": ["C -1.41"], "one_electron_levels_in_the_gap_eV": {"HSE06": ["0.16: filled, 59% on Se, 37% on In", "0.58: filled, 60% on In, 40% on Se"], "r²SCAN+rVV10 with spin–orbit coupling": ["0.16 (×2): filled", "0.51 (×2): filled", "1.94 (×2): empty"]}, "nearest_atoms": ["C 0.69 -1.64 0.73", "In 0.70 -3.29 2.05", "In -1.14 -0.43 0.62", "In 0.72 -2.66 -1.28", "In 2.42 -0.13 0.79", "In 0.10 3.57 1.13", "In -2.87 3.66 1.20", "Se 2.17 2.21 2.19", "Se -3.03 -0.82 2.42", "Se -5.06 2.60 2.45", "Se 4.42 -0.88 2.42", "Se 0.59 5.91 2.42", "In 2.75 0.37 -1.92", "Se -3.31 6.00 2.47", "Se 0.68 -0.83 -3.15", "In -1.36 0.45 -2.02"], "next_states_found": [{"higher_by_eV": {"HSE06": 0.23}, "net_spin_μB": 0, "structure": "One C lies 1.58 Å inwards and 0.75 Å sideways from a site of Se, with 4 In at 2.19, 2.26 and 2.29 (×2) Å. A site of Se is empty, and around it In–In is 3.12, 4.13 and 4.19 Å, against 4.04 Å in the perfect sheet. The two sites are 4.04 Å apart, in one plane of atoms. Of the host's atoms, these have drawn together: In–In from 4.04 to 3.12 Å. Of the host's atoms, these have drawn apart: In–In from 2.80 to 3.26 Å. The sheet bends by 0.4 Å across the cell."}, {"higher_by_eV": {"HSE06": 0.69}, "net_spin_μB": 0, "structure": "One C lies 0.82 Å inwards and 0.13 Å sideways from a site of Se, with 3 In at 2.17 (×2) and 2.19 Å. A site of Se is empty, and around it In–In is 3.40, 3.42 and 3.75 Å, against 4.04 Å in the perfect sheet. The two sites are 4.04 Å apart, in one plane of atoms."}]}, {"charge": -1, "method": "HSE06", "net_spin_μB": 1, "structure": "One C lies 0.69 Å inwards from a site of Se, with 3 In at 2.14 and 2.17 (×2) Å. Around a taken site of Se, In–In has closed from 4.04 to 3.54 Å. A site of Se is empty, and around it In–In is 3.06, 3.88 and 4.03 Å, against 4.04 Å in the perfect sheet. The two sites are 4.04 Å apart, in one plane of atoms. Of the host's atoms, these have drawn together: In–In from 4.04 to 3.06 Å.", "largest_moments_μB": ["C 0.69", "In 0.06"], "Bader_charges_e": ["C -1.14"], "one_electron_levels_in_the_gap_eV": {"HSE06": ["0.06: up, filled, 62% on Se, 36% on In", "0.15: up, filled, 56% on Se, 39% on In, 5% on C", "0.43: up, filled, 45% on In, 40% on Se, 15% on C", "0.67: up, filled, 49% on In, 39% on Se, 12% on C", "0.12: down, filled, 52% on Se, 40% on In, 9% on C", "0.22: down, filled, 48% on Se, 42% on In, 10% on C", "0.57: down, filled, 61% on In, 38% on Se"], "r²SCAN+rVV10 with spin–orbit coupling": ["0.07: filled", "0.13: filled", "0.16: filled", "0.23: filled", "0.39: filled", "0.46: filled", "0.65: filled", "2.00: empty"]}, "charge_correction_eV": 0.66, "nearest_atoms": ["C 1.00 -1.76 1.89", "In -0.80 -0.85 1.18", "In 2.81 -0.67 1.41", "In 1.02 -3.88 1.42", "In -2.51 2.80 1.35", "In 0.55 2.79 1.35", "Se 2.73 1.73 2.56", "Se -4.75 1.78 2.53", "Se -2.89 -1.70 2.57", "Se 0.95 5.18 2.56", "Se -2.95 5.18 2.56", "Se 4.97 -1.72 2.63", "Se 3.01 -5.20 2.64", "Se -0.97 -5.21 2.63", "In 1.02 -4.08 -1.40", "In 3.03 -0.57 -1.40"], "next_states_found": [{"higher_by_eV": {"HSE06": 0.49}, "net_spin_μB": 1, "structure": "One C lies 1.75 Å inwards and 0.63 Å sideways from a site of Se, with 4 In at 2.10, 2.24 and 2.27 (×2) Å. Around a taken site of Se, In–In has closed from 4.04 to 3.40 Å. A site of Se is empty, and around it In–In is 2.96, 3.45 and 4.20 Å, against 4.04 Å in the perfect sheet. The two sites are 4.04 Å apart, in one plane of atoms. Of the host's atoms, these have drawn together: In–In from 4.04 to 2.96 Å. Of the host's atoms, these have drawn apart: In–In from 2.80 to 3.31 Å. The sheet bends by 0.4 Å across the cell."}]}], "lowest_neutral_shapes_of_the_search": [{"method": "r²SCAN+rVV10, roughly, in the small cell", "above_the_lowest_eV": 0.0, "net_spin_μB": 0, "structure": "One C lies 1.70 Å inwards and 0.71 Å sideways from a site of Se, with 4 In at 2.13, 2.21 and 2.29 (×2) Å. A site of Se is empty, and around it In–In is 2.97, 4.17 and 4.35 Å, against 4.01 Å in the perfect sheet. The two sites are 4.01 Å apart, in one plane of atoms. Of the host's atoms, these have drawn together: In–In from 4.01 to 2.97 Å. Of the host's atoms, these have drawn apart: In–In from 2.78 to 3.33 Å. The sheet bends by 0.2 Å across the cell."}, {"method": "r²SCAN+rVV10, roughly, in the small cell", "above_the_lowest_eV": 0.02, "net_spin_μB": 0, "structure": "One C lies 1.39 Å inwards and 0.72 Å sideways from a site of Se, with 4 In at 2.23, 2.28, 2.32 and 2.34 Å. A site of Se is empty, and around it In–In is 3.22, 4.26 and 4.37 Å, against 4.01 Å in the perfect sheet. The two sites are 4.01 Å apart, in one plane of atoms. Of the host's atoms, these have drawn together: In–In from 4.01 to 3.22 Å."}, {"method": "r²SCAN+rVV10, roughly, in the small cell", "above_the_lowest_eV": 0.06, "net_spin_μB": 0, "structure": "One C lies 1.44 Å inwards and 0.51 Å sideways from a site of Se, with 4 In at 2.20, 2.26 (×2) and 2.33 Å. A site of Se is empty, and around it In–In is 3.15, 4.14 and 4.16 Å, against 4.01 Å in the perfect sheet. The two sites are 4.01 Å apart, in one plane of atoms. Of the host's atoms, these have drawn together: In–In from 4.01 to 3.15 Å."}, {"method": "r²SCAN+rVV10, roughly, in the small cell", "above_the_lowest_eV": 0.15, "net_spin_μB": 2, "structure": "One C lies 0.59 Å inwards from a site of Se, with 3 In at 2.14, 2.17 and 2.20 Å. Around a taken site of Se, In–In has closed from 4.01 to 3.47 Å. A site of Se is empty, and around it In–In is 3.67, 4.07 and 4.47 Å, against 4.01 Å in the perfect sheet. The two sites are 4.01 Å apart, in one plane of atoms."}], "run_times": ["r²SCAN+rVV10 single point in our DFT code (36 atoms): 12 s on 4 vCPUs (AMD EPYC).", "r²SCAN+rVV10 rough relaxations of the search, up to eight in turn, in our DFT code, 20 runs (35 atoms): 36 to 1,003 s each on 4 vCPUs (AMD EPYC 9755).", "relaxations with a learned potential, and not DFT (35 atoms): 11 s on one shared H100.", "r²SCAN+rVV10 single point in our DFT code, 7 runs (143 to 144 atoms): 79 to 346 s each on 16 vCPUs (AMD EPYC, AMD EPYC 9755, Intel Xeon 6975P-C).", "r²SCAN+rVV10 relaxation in our DFT code, 15 runs (143 atoms): 195 to 614 s each on 16 vCPUs (AMD EPYC 9755, Intel Xeon 6975P-C).", "HSE06 single point in our DFT code (144 atoms): 15 s on one H200.", "HSE06 relaxation in our DFT code, 22 runs (143 atoms): 16 to 40 s each on one H100.", "HSE06 search for a lower electronic state in our DFT code, 5 runs (143 atoms): 47 to 60 s each on one H100.", "r²SCAN+rVV10 search for a lower electronic state in our DFT code, in which at least one calculation stopped for want of memory, 2 runs (143 atoms): 336 to 411 s each on 16 vCPUs (AMD EPYC 9755, Intel Xeon 6975P-C).", "r²SCAN+rVV10 search for a lower electronic state in our DFT code, 2 runs (143 atoms): 17 to 23 s each on one H100.", "screened hybrid single point in our DFT code (144 atoms): 53 s on one H200.", "screened hybrid single point with a search for a lower electronic state in our DFT code, 5 runs (143 atoms): 79 to 175 s each on one H100.", "rev-vdW-DF2 single point in our DFT code (144 atoms): 48 s on 16 vCPUs (AMD EPYC).", "rev-vdW-DF2 relaxation with a search for a lower electronic state in our DFT code, 5 runs (143 atoms): 145 to 642 s each on 16 vCPUs (AMD EPYC 9755, Intel Xeon 6975P-C, Intel Xeon Platinum 8488C).", "r²SCAN+rVV10 spin–orbit single point in our DFT code (144 atoms): 18 s on one H200.", "r²SCAN+rVV10 spin–orbit single point with a search for a lower electronic state in our DFT code, 5 runs (143 atoms): 17 to 61 s each on one H100.", "r²SCAN+rVV10 single point in our DFT code (256 atoms): 119 s on 32 vCPUs (AMD EPYC).", "r²SCAN+rVV10 relaxation in our DFT code, 5 runs (255 atoms): 22 to 44 s each on one H100.", "r²SCAN+rVV10 search for a lower electronic state in our DFT code, 3 runs (143 atoms): 510 to 891 s each on 16 vCPUs (AMD EPYC 9755, Intel Xeon 6975P-C)."]}